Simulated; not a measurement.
{"formula": "Ca2(Se2O5)(SeO3)", "space_group": "P-1", "property": "point defect", "of": {"defect": "N on O's site", "site": ["O", "2i", 0.2486, 0.0731, 0.9628]}, "method": {"name": "HSE06 supercell at one k-point, with the atoms held where r²SCAN left them after a search in PBEsol, and corrected for its size", "program": "VASP 6.6.1, with our DFT code for the band gap and the permittivities, and pydefect 0.10.1 for the correction", "known_error": "Only two deep acceptors' levels were checked, which were 0.06 and 0.13 eV deeper than measured; it binds localised holes less deeply than our study in r²SCAN, by up to 2 eV in the widest gaps."}, "notes": ["Only the nearest neighbours are listed, so longer bonds may be left out.", "The remaining notes are on the crystal's structure and ground state.", "The gap in r²SCAN is typically 20 to 30% too narrow, by our tests."], "caution": "Some of these results are doubtful; see the notes after them.", "values": {"host_band_gap_eV": 4.92, "stable_charges": [3, 2, 1, -1], "transition_levels": [{"charges": "+3/+2", "above_valence_band_eV": 0.57, "below_conduction_band_eV": 4.35}, {"charges": "+2/+1", "above_valence_band_eV": 1.14, "below_conduction_band_eV": 3.78}, {"charges": "+1/-1", "above_valence_band_eV": 2.1, "below_conduction_band_eV": 2.82}]}, "structure": {"cell": {"a": 5.521, "b": 8.255, "c": 8.725, "alpha": 92.8, "beta": 95.91, "gamma": 97.33}, "sites": [["Ca", "2i", 0.2079, 0.3392, 0.0381], ["Ca", "2i", 0.258, 0.5442, 0.6525], ["Se", "2i", 0.225, 0.1774, 0.4207], ["Se", "2i", 0.2734, 0.9435, 0.8177], ["Se", "2i", 0.3242, 0.6899, 0.2396], ["O", "2i", 0.0054, 0.0222, 0.3112], ["O", "2i", 0.0484, 0.3147, 0.4782], ["O", "2i", 0.0484, 0.5733, 0.1788], ["O", "2i", 0.1819, 0.7547, 0.8702], ["O", "2i", 0.2486, 0.0731, 0.9628], ["O", "2i", 0.3674, 0.2668, 0.2798], ["O", "2i", 0.4114, 0.6267, 0.4159], ["O", "2i", 0.4903, 0.4178, 0.86]], "relaxed_in": "r²SCAN", "starting_structure": "a calculated one from the Materials Project"}, "ground_state": {"method": "r²SCAN", "program": "our DFT code", "energy_above_hull_meV_per_atom": 0, "magnetic_order": "none"}, "notes_on_the_results": {"notes": ["Charges from +3 to −1 were calculated, in a supercell of 78 atoms whose images lie 10.5 Å apart. There, at one mean-value k-point, away from Γ, VASP relaxed 17 defect structures with PBEsol, and then, with r²SCAN, the best at each charge that the defect held. A relaxation stops, often at its first step in the second functional, once it is predicted to gain under 4 meV more in the first or 8 meV in the second, and that gain is counted. One that runs out of steps may have up to 50 meV left. The size correction (after Kumagai and Oba) uses a static permittivity of 6.0 to 11.7 by axis. Of three sites it is on the one that is lowest at a charge of −1, by 0.44 and 0.68 eV in PBEsol. Its other charges were started only there, and on another site its levels may differ. Of the eight sites that O has, only three were calculated.", "VASP then ran HSE06 on five of the defect's structures and on the perfect cell, with the atoms held. Those are the states that were stable in r²SCAN or might become so, and the hybrid hasn't tested any other charge. The valence-band top is the perfect cell's highest level, moved by r²SCAN's step from its k-point to the true top, and the gap of 4.9 eV is HSE06's by our DFT code.", "As the Fermi level rises through the gap, the defect's charge goes from +3 to +2, then +1, then −1. (+3/+2) lies 0.57 eV above the valence-band top and 4.35 eV below the conduction-band bottom. (+2/+1) lies 1.14 eV above the valence-band top and 3.78 eV below the conduction-band bottom. (+1/−1) lies 2.10 eV above the valence-band top and 2.82 eV below the conduction-band bottom. It takes more than one electron at once (negative U), and there the charge 0 lies 0.12 eV higher.", "Counting from the valence-band top, the study from r²SCAN's energies, in the same gap, has (+3/+2) at 0.55 eV; (+2/+1) at 1.20 eV; (+1/0) unsettled at 1.66 eV; (0/−1) at 2.32 eV. That study's energy at a charge of 0 isn't plain r²SCAN's, whose self-interaction tends to spread a carrier. The trapped hole's energy is taken from its orbital, as calculated in the same structure without that carrier.", "At a charge of −1, it has 2 Se at 1.76 to 1.90 Å and 1 Ca at 2.41 Å, where O had 1 Se at 1.65 Å and 1 Ca at 2.31 Å, and lies 0.4 Å off the site, and one Se atom has moved 0.9 Å towards the defect's site. At a charge of +1, it has 1 O at 1.44 Å and 1 Se at 1.75 Å, where O had 1 Se at 1.65 Å and 1 Ca at 2.31 Å (of which 1 Ca is now 2.52 Å away), and lies 0.8 Å off the site, and one O atom has moved 0.8 Å towards the defect's site. At a charge of +2, with one unpaired electron and 91% of the atoms' spin on one N and one O, it has 1 O at 1.30 Å, where O had 1 Se at 1.65 Å and 1 Ca at 2.31 Å (of which 1 Ca is now 2.61 Å away and 1 Se is now 1.94 Å away), and lies 0.9 Å off the site, and 2 O atoms have moved 0.7 to 1.0 Å off their sites. At a charge of +3, it has 1 O at 1.19 Å, where O had 1 Se at 1.65 Å and 1 Ca at 2.31 Å (of which 1 Ca is now 2.74 Å away and 1 Se is now 2.12 Å away), and lies 0.8 Å off the site, and 2 O atoms have moved 0.9 to 1.2 Å off their sites.", "At a charge of 0, HSE06 leaves a force of 1.2 eV/Å, net of any in the perfect cell, on an atom of a localised state that misses being stable by 0.12 eV, so that state might gain up to some tenths of an eV by relaxing. With self-interaction taken out, the study in r²SCAN traps a hole 2.32 eV from the valence-band top, at a charge of 0. Methods can differ by half an eV or more on such a carrier, even on one structure.", "In the study in r²SCAN, the last hole at a charge of +3 is bound hardly more deeply, if at all, than one that traps itself in the perfect crystal, which gains 0.82 eV with its self-interaction avoided. So it may belong or pass to the host, and that charge may not be stable. HSE06 often makes so wide a gap too narrow, by a few tenths of an eV or, in the widest, by over 2 eV, so levels may lie further from one edge or both than is given, and one just inside the true gap may be missed."]}, "run_times": {"this_property": ["Our DFT code, r²SCAN single point (26 atoms, 24 k-points): 18 s on 4 vCPUs (AMD EPYC).", "Our DFT code, HSE06 single point with band energies (26 atoms, 18 k-points, bands at 2 k-points): 3.3 min on 16 vCPUs (AMD EPYC).", "Our DFT code, r²SCAN single point with band energies (26 atoms, 64 k-points, bands at 4 k-points): 13 s on 16 vCPUs (AMD EPYC).", "Our DFT code, r²SCAN DFPT Γ-point phonons, permittivity and Born charges with their ground state (26 atoms, 24 k-points, further k-points of its own for the field's response): 90 s on 16 vCPUs (AMD EPYC).", "pydefect, finite-size charge corrections, 29 runs: 2 to 5 s each on 4 vCPUs (AMD EPYC), summing to 80 s.", "Its runs, timed or not, include those on the perfect crystal, and the semilocal search for the defect's structures."]}}